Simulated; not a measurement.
{"series": "Guests making the same hops into vacancies of amorphous Ru₅₀Zr₅₀, in which only the guest changes", "guest": "Na", "host": "amorphous Ru₅₀Zr₅₀", "what": "One Na atom on a site of Ru or Zr, hopping into a vacancy of that site's element beside it. A real glass needn't diffuse by vacancies, which can close up, above all when it's warm.", "method": "Plane-wave PAW DFT in our DFT code, in neutral cells at the host's own lattice, with a Gaussian smearing of 0.1 eV and no vibrational terms. r²SCAN relaxed the atoms to about 0.025 eV/Å, and ran climbing-image elastic bands to 0.06, at the one k-point (¼, ¼, ¼) and without the program's default test that a top has only one unstable direction. Its energies are single points with a search for lower electronic states, on a shifted 2×2×2 mesh, with a smooth cutoff centred on 510 eV, and are extrapolated to no smearing. PBEsol and RPBE have the same structures, scaled to the host's volume in that functional, with no relaxation or search of their own, so a very low barrier can come out negative. They start from r²SCAN's state, or for a foreign guest from V to Ni afresh, with a moment on it.", "search": "The learned potential PET-MAD-S 1.6 tried 24 random vacancies, each with up to three of its nearest like atoms. 14 stayed open at both ends of a hop with a barrier, and each took its easiest such hop. r²SCAN ran 12 of them for the host's own atom, and these are among those that it confirmed. So they aren't a fair sample of all its sites, and probably favour that atom over a guest. A guest starts from that atom's band. The potential also relaxed three bowed paths for it, and r²SCAN ran the lowest that went another way, if that was about as low. Other neighbours' hops, and the vacancy's way back round the guest, weren't tried.", "definitions": "The substitution energy is that of exchanging a host atom for the guest, with both elements as reservoirs. It and the binding count from any lower state to which the host relaxed once its atom was put back (host_settled_by_eV). A vacancy's formation energy is against its own element too. The binding is positive where the guest makes the vacancy cheaper to form. The barrier is the path's top over its start. The activation over the host's own atom is the guest's barrier, less that atom's on the same hop and less the binding. An element's reference is its crystal, relaxed in each functional: body-centred cubic Na; hexagonal close-packed Ru; hexagonal close-packed Zr. A rate is (kT/h) exp(−barrier/kT), with that prefactor assumed, for a guest that is already at the start. It ignores the hop back, and so is no rate of diffusion. Neighbours lie within 0.45 Å of the sum of the two covalent radii. Charges and volumes are Bader's, and are null where the program warned of unstable basins at or beside the guest, and for Be, whose charges proved erratic. Moments are Hirshfeld's, and in a host that is otherwise no magnet a small one on the cell alone may be an artefact. atoms_near lists those within 3.6 Å of the guest, by their x, y and z from it in Å. band is at the one k-point, and gives each image's distance of the guest from its start in Å, and its energy in eV. Of the other bands, an unfinished one was usually stopped as too high, so its top is no saddle, and one to no well ends under 0.05 eV below its top. band's_warnings are the program's own codes. estimated_change_at_a_relaxed_volume_eV comes from the pressures and the bulk modulus, and isn't included in any value.", "lab_check": "This missed its check. In 14 cases in glasses of metals alone, changes between guests in the main method's mean activation over the host's own atom were set against those in measured activation energies of diffusion (Hahn et al., 1987; Dörner and Mehrer, 1991; Sharma et al., 1994; Faupel et al., 2003). They were off by a mean of 0.28 eV, or 99% of their measured size, and 3 of the 6 over 0.3 eV had the right sign. No barrier, binding, substitution energy or vacancy's energy was checked by itself.", "known_errors": "Sites differ, and one guest's barriers in one host scatter by a median 60% of their mean. A missed path leaves a barrier too high. Twice as many bowed paths from another seed moved 48 barriers by a mean of 0.000 eV (0.0% of their mean size). Going from the one k-point to the mesh moved 1309 barriers of voids and vacancies by a mean of 0.05 eV (5% of their mean size), and a 3×3×3 mesh then moved 16 voids' barriers by a mean of 0.02 eV (1% of their mean size). VASP's r²SCAN, on the same structures, differed from 23 barriers by a mean of 0.005 eV (0.5% of their mean size). The test of a top's order left 13 voids' barriers unchanged, 12 of them in metallic glasses. Three more, in trial cells of nitrides, gave no comparison, as the repeat found a lower start. No larger cell was tried.", "the_host": {"cells": "3 periodic cells with no surface, chosen from four or five for a low energy and no strong Bragg peak, though so small a cell can be partly ordered or demixed. Learned potentials quenched them from the melt (NEP89, under 1 GPa, at about 7 and 30 K/ps; PET-MAD-S 1.6 at about 50 K/ps). The learned PET-MAD-S 1.6 annealed each briefly and kept whichever of 570 or more local disturbances, swaps of unlike atoms among them, lowered it, and r²SCAN relaxed it to about zero stress. Such a glass can still settle further, and a deposited film can be more porous, less pure or crystalline.", "atoms_in_a_cell": {"Ru": 50, "Zr": 50}, "in_r²SCAN_without_spin": {"density_g_cm3": 8.82, "one_cell's_rough_bulk_modulus_GPa": 170, "states_at_the_Fermi_level_per_eV_and_atom": 0.71}}, "over_the_hops": {"on_Ru_sites": {"substitution_energy_eV": {"count": 3, "mean": {"r²SCAN": 2.49, "PBEsol": 2.46, "RPBE": 2.48}, "r²SCAN's_range": [1.88, 3.23], "r²SCAN's_standard_error": 0.39, "methods'_agreement_beyond_0.05_eV": {"on_each_member's_sign": {"agree": 3, "disagree": 0}, "on_each_pair's_order": {"agree": 3, "disagree": 0}}}, "binding_to_the_vacancy_eV": {"count": 3, "mean": {"r²SCAN": 0.33, "PBEsol": 0.31, "RPBE": 0.36}, "r²SCAN's_range": [-0.02, 0.51], "r²SCAN's_standard_error": 0.17, "methods'_agreement_beyond_0.05_eV": {"on_each_member's_sign": {"agree": 2, "disagree": 0, "too_close_to_tell": 1}, "on_each_pair's_order": {"agree": 2, "disagree": 0, "too_close_to_tell": 1}}}, "barrier_eV": null, "activation_over_the_host's_own_atom_eV": null}, "on_Zr_sites": {"substitution_energy_eV": {"count": 1, "mean": {"r²SCAN": 2.77, "PBEsol": 2.87, "RPBE": 2.71}, "methods'_agreement_beyond_0.05_eV": {"on_each_member's_sign": {"agree": 1, "disagree": 0}}}, "binding_to_the_vacancy_eV": {"count": 1, "mean": {"r²SCAN": 0.3, "PBEsol": 0.31, "RPBE": 0.32}, "methods'_agreement_beyond_0.05_eV": {"on_each_member's_sign": {"agree": 1, "disagree": 0}}}, "barrier_eV": null, "activation_over_the_host's_own_atom_eV": null}}, "hops": [{"hop": 1, "cell": 1, "between_sites_of": "Ru", "no_barrier": "From both sites the guest relaxed to within 1 Å of one place, so it makes no hop between them.", "substitution_energy_eV": {"r²SCAN": 1.88, "PBEsol": 1.85, "RPBE": 1.91}, "binding_to_the_vacancy_eV": {"r²SCAN": 0.49, "PBEsol": 0.51, "RPBE": 0.53}, "barrier_of_the_host's_own_atom_eV": {"r²SCAN": 0.53, "PBEsol": 0.56, "RPBE": 0.5}, "vacancy's_formation_energy_with_no_guest_eV": {"r²SCAN": 1.42, "PBEsol": 1.46, "RPBE": 1.37}, "in_r²SCAN": {"with_no_vacancy": {"distance_from_the_site_Å": 0.8, "neighbours": {"Ru": {"count": 5, "shortest_Å": 2.8, "mean_Å": 2.92}, "Zr": {"count": 8, "shortest_Å": 2.88, "mean_Å": 3.23}}, "charge_e": 0.71, "volume_Å³": 7.7, "moment_μB": 0.0}, "at_the_start": {"neighbours": {"Ru": {"count": 4, "shortest_Å": 2.91, "mean_Å": 3.11}, "Zr": {"count": 8, "shortest_Å": 2.97, "mean_Å": 3.35}}, "charge_e": 0.73, "volume_Å³": 8.9, "moment_μB": 0.0, "atoms_near": "Ru 1.86 -1.68 1.48; Zr 0.33 2.86 -0.74; Zr -1.31 -2.28 1.56; Ru -2.52 1.53 -0.85; Ru -2.94 -0.86 -0.22; Zr 1.39 1.53 2.46; Zr 2.17 -2.13 -1.20; Ru -0.46 -0.51 3.31; Zr -1.77 -0.35 -2.88; Zr -1.07 -2.89 -1.49"}}}, {"hop": 2, "cell": 1, "between_sites_of": "Ru", "no_barrier": "From both sites the guest relaxed to within 1 Å of one place, so it makes no hop between them.", "substitution_energy_eV": {"r²SCAN": 2.37, "PBEsol": 2.37, "RPBE": 2.38}, "binding_to_the_vacancy_eV": {"r²SCAN": 0.51, "PBEsol": 0.45, "RPBE": 0.5}, "barrier_of_the_host's_own_atom_eV": {"r²SCAN": 1.02, "PBEsol": 1.01}, "vacancy's_formation_energy_with_no_guest_eV": {"r²SCAN": 0.53, "PBEsol": 0.53, "RPBE": 0.5}, "in_r²SCAN": {"with_no_vacancy": {"distance_from_the_site_Å": 0.3, "neighbours": {"Ru": {"count": 4, "shortest_Å": 2.76, "mean_Å": 3.05}, "Zr": {"count": 7, "shortest_Å": 2.79, "mean_Å": 2.97}}, "charge_e": 0.68, "volume_Å³": 7.7, "moment_μB": 0.0}, "at_the_start": {"neighbours": {"Ru": {"count": 2, "shortest_Å": 3.14, "mean_Å": 3.22}, "Zr": {"count": 7, "shortest_Å": 2.9, "mean_Å": 3.08}}, "charge_e": 0.69, "volume_Å³": 8.9, "moment_μB": 0.0, "atoms_near": "Zr 2.35 1.63 0.46; Zr 1.47 -1.26 -2.16; Zr -1.65 2.46 0.39; Zr -2.68 -0.89 -1.01; Zr -0.28 -2.94 1.00; Ru 0.89 1.55 2.57; Zr -1.30 -0.10 2.95; Ru 2.38 -2.29 0.12; Zr 2.11 -1.10 2.49"}}}, {"hop": 3, "cell": 2, "between_sites_of": "Zr", "no_barrier": "From both sites the guest relaxed to within 1 Å of one place, so it makes no hop between them.", "substitution_energy_eV": {"r²SCAN": 2.77, "PBEsol": 2.87, "RPBE": 2.71}, "binding_to_the_vacancy_eV": {"r²SCAN": 0.3, "PBEsol": 0.31, "RPBE": 0.32}, "barrier_of_the_host's_own_atom_eV": {"r²SCAN": 0.35, "PBEsol": 0.32, "RPBE": 0.33}, "vacancy's_formation_energy_with_no_guest_eV": {"r²SCAN": 3.12, "PBEsol": 3.28, "RPBE": 2.94}, "in_r²SCAN": {"with_no_vacancy": {"distance_from_the_site_Å": 0.1, "neighbours": {"Ru": {"count": 8, "shortest_Å": 2.73, "mean_Å": 3.06}, "Zr": {"count": 8, "shortest_Å": 3.02, "mean_Å": 3.37}}, "charge_e": 0.74, "volume_Å³": 7.7, "moment_μB": 0.0}, "at_the_start": {"neighbours": {"Ru": {"count": 7, "shortest_Å": 2.84, "mean_Å": 3.04}, "Zr": {"count": 5, "shortest_Å": 3.11, "mean_Å": 3.27}}, "charge_e": 0.75, "volume_Å³": 8.3, "moment_μB": 0.0, "atoms_near": "Ru -2.80 -0.16 -0.48; Ru 2.19 0.13 1.96; Ru -1.37 2.61 0.07; Ru 0.96 -1.96 -2.05; Ru 0.51 -2.09 2.17; Ru 2.87 1.10 -0.43; Zr 0.88 2.58 1.50; Zr -1.14 -2.96 0.06; Zr -1.70 1.10 -2.52; Zr 2.63 -1.98 0.44; Ru 1.79 0.98 -2.69; Zr 0.64 3.02 -1.67"}}}, {"hop": 4, "cell": 3, "between_sites_of": "Ru", "no_barrier": "From both sites the guest relaxed to within 1 Å of one place, so it makes no hop between them.", "substitution_energy_eV": {"r²SCAN": 3.23, "PBEsol": 3.16, "RPBE": 3.15}, "binding_to_the_vacancy_eV": {"r²SCAN": -0.02, "PBEsol": -0.02, "RPBE": 0.04}, "barrier_of_the_host's_own_atom_eV": {"r²SCAN": 1.46, "PBEsol": 1.49, "RPBE": 1.38}, "vacancy's_formation_energy_with_no_guest_eV": {"PBEsol": 0.85, "RPBE": 0.92}, "in_r²SCAN": {"with_no_vacancy": {"distance_from_the_site_Å": 0.1, "neighbours": {"Ru": {"count": 3, "shortest_Å": 2.78, "mean_Å": 2.9}, "Zr": {"count": 8, "shortest_Å": 2.82, "mean_Å": 2.99}}, "charge_e": 0.67, "volume_Å³": 7.5, "moment_μB": 0.0}, "at_the_start": {"neighbours": {"Ru": {"count": 3, "shortest_Å": 2.91, "mean_Å": 3.18}, "Zr": {"count": 8, "shortest_Å": 2.85, "mean_Å": 3.03}}, "charge_e": 0.65, "volume_Å³": 8.1, "moment_μB": 0.0, "atoms_near": "Zr 1.86 0.97 1.93; Zr 2.51 -0.54 -1.32; Ru 0.10 2.77 0.92; Zr -2.26 0.43 -1.79; Zr -2.54 -0.63 1.35; Zr 0.46 2.42 -1.64; Zr 0.47 -1.86 2.27; Zr -0.91 -2.66 -1.22; Ru -2.31 1.99 0.64; Ru 2.83 2.01 -0.48"}}}], "run_times": ["r²SCAN relaxations and elastic bands in our DFT code, for a hop into a vacancy, 5 runs (99 atoms): 20 to 54 s each on one H100.", "searches for lower electronic states, and single points in r²SCAN, PBEsol and RPBE, in our DFT code, 6 runs (99 to 100 atoms): 42 to 120 s each on one H200.", "a search for paths on the learned potential PET-MAD-S 1.6, 4 runs (99 atoms): 38 to 59 s each on 4 vCPUs (AMD EPYC).", "searches for lower electronic states, and single points in r²SCAN, PBEsol and RPBE, in our DFT code, 9 runs (99 to 100 atoms): 39 to 71 s each on one H100.", "r²SCAN relaxations in our DFT code, of a guest on the host's site, 4 runs (100 atoms): 220 to 426 s each on 8 vCPUs (AMD EPYC 9755).", "r²SCAN relaxations and elastic bands in our DFT code, for a hop into a vacancy, 3 runs (99 atoms): 30 to 33 s each on one H200.", "r²SCAN relaxation of an element's crystal in our DFT code, 3 runs (1 to 2 atoms): 8 to 12 s each on 8 vCPUs (AMD EPYC).", "PBEsol relaxation of an element's crystal in our DFT code, 3 runs (1 to 2 atoms): 6 to 9 s each on 8 vCPUs (AMD EPYC).", "RPBE relaxation of an element's crystal in our DFT code, 3 runs (1 to 2 atoms): 7 to 9 s each on 8 vCPUs (AMD EPYC)."]}